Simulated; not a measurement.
{"formula": "YbHfIr2", "space_group": "P4/mmm", "property": "magnetic ground state among collinear orders", "method": {"name": "r²SCAN", "program": "dft", "known_error": "On compounds of Ce, Yb and the actinides in our tests, it told rightly whether a magnet has a net moment or is an antiferromagnet in 29 of 41, and gave moments to 30 of 43 that have no magnetic order. Its competing phases and elements may have used any of our builds. Put on one zero, their energies agreed within 0.13 meV per atom in nine of ten, but about one magnetic run in fifty ended in another state."}, "notes": ["The moments are spins alone, and a site's is that within a sphere whose radius is about 0.4 of its atom's shortest bond.", "The values with spin–orbit coupling rest on a further run, with no atom moved and the spins started along c. All the others leave it out.", "r²SCAN binds trivalent Yb too weakly, by about 0.6 eV for each Yb atom beyond its usual error, and divalent YbCl₂ by 0.4, in our tests against measurement. It also puts Yb's filled 4f levels too high, which narrows the gap of a compound of divalent Yb or closes it.", "r²SCAN can give a metal moments that are too large, or that the real one lacks, and can choose the wrong order."], "caution": "Some of these results are doubtful; see the notes after them.", "values": {"magnetic_order": "ferromagnetic", "kind_of_order_is_decided_in_this_method": false, "net_moment_μB_per_formula_unit": 0.42, "magnetisation_T": 0.067, "site_moments_μB": {"Yb": 0.41}, "spin_polarisation_at_fermi_level_percent": -74, "with_spin_orbit": {"sizes_of_spin_moments_μB": {"Yb": 0.29}, "net_spin_moment_μB_per_formula_unit": 0.3}, "without_it_on_the_same_k_points": {"sizes_of_spin_moments_μB": {"Yb": 0.41}, "net_spin_moment_μB_per_formula_unit": 0.42}, "list_of_orders": [{"order": "spins opposed in half of the Yb–Yb pairs at 3.21 Å, all at 4.54 Å and none at 7.10 Å", "energy_meV_per_magnetic_atom": -1.3}, {"order": "parallel spins", "energy_meV_per_magnetic_atom": 0}, {"order": "spins opposed in half of the Yb–Yb pairs at 3.21 Å, half at 4.54 Å and none at 7.10 Å", "energy_meV_per_magnetic_atom": 0.2}, {"order": "spins opposed in half of the Yb–Yb pairs at 3.21 Å, all at 4.54 Å and all at 7.10 Å", "energy_meV_per_magnetic_atom": 3.3}, {"order": "spins opposed in all of the Yb–Yb pairs at 3.21 Å, none at 4.54 Å and none at 7.10 Å", "energy_meV_per_magnetic_atom": 3.8}]}, "structure": {"cell": {"a": 3.21, "c": 7.113}, "sites": [["Yb", "1a", 0, 0, 0], ["Hf", "1b", 0, 0, 0.5], ["Ir", "2h", 0.5, 0.5, 0.2774]], "relaxed_in": "r²SCAN", "starting_structure": "a guess, made by putting other elements into another crystal's structure, and relaxing or resizing it with learned potentials"}, "ground_state": {"method": "r²SCAN", "program": "dft", "energy_above_hull_meV_per_atom": 0}, "notes_on_the_results": {"notes": ["By their coarse meshes of k-points, the list's energies can be several meV off.", "The polarisation is averaged over about 0.1 eV, and is negative since it favours the minority spin.", "The magnetic order is undecided, since the lowest states are too close to rank with confidence. One of them has opposed spins and no net moment, and the values are for another.", "This is the lowest state found from eight collinear starts. The list's distances and energies, per Yb, are from rougher runs with fewer k-points, on the structure relaxed from parallel spins. With the two compared states relaxed and with the full k-points, the best other state lies 0.6 meV per Yb higher. The list leaves out further states, from +4.6 up.", "Spin–orbit coupling takes the ground state's density of states at the Fermi level from 1.09 to 1.39 per eV per atom. So large a change may come from a sharp peak, and is then unreliable."]}}